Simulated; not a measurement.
{"formula": "Sr2Mg15Ag2", "space_group": "R-3m", "property": "plasma frequency and Fermi velocity", "method": {"name": "r²SCAN", "program": "The DFT code and BoltzTraP2 26.3.1", "known_error": "In our tests on 28 metals, its plasma frequencies missed the measured ones by 13% in the median and were mostly too high, most of all in the magnets Fe and FeSn, at 1.7 and 2.6 times the measured."}, "notes": ["BoltzTraP2 interpolated the bands from 7391 irreducible k-points. The sums over the Fermi surface are at 300 K, without spin–orbit coupling. The plasma frequency is Drude's, unscreened. All electrons are taken to have one mean free path λ, which isn't calculated. Correlations that make electrons heavier are left out."], "values": {"plasma_frequency_eV": 4.14, "rms_fermi_velocity_1e5_m_per_s": 5.86, "resistivity_times_mean_free_path_1e-16_ohm_m2": 18.3, "lowest_plasma_frequency_eV": 3.73, "highest_plasma_frequency_eV": 4.86, "resistivity_times_mean_free_path_along_best_axis_1e-16_ohm_m2": 14.1, "resistivity_times_mean_free_path_along_worst_axis_1e-16_ohm_m2": 21.4}, "structure": {"cell": {"a": 10.351, "c": 15.195}, "sites": [["Sr", "6c", 0, 0, 0.3342], ["Mg", "9d", 0.5, 0, 0.5], ["Mg", "18f", 0.2899, 0, 0], ["Mg", "18h", 0.1648, 0.8352, 0.1803], ["Ag", "6c", 0, 0, 0.0973]], "relaxed_in": "r²SCAN", "starting_structure": "a calculated one from the Alexandria database"}, "ground_state": {"method": "r²SCAN", "program": "dft", "energy_above_hull_meV_per_atom": 61, "magnetic_order": "none"}, "notes_on_the_results": {"notes": ["The plasma frequency is 3.73 eV in the ab plane and 4.86 along c, with a root mean square of 4.14. On their own k-mesh, these sums have 0.47 states per eV and atom at the Fermi level.", "The resistivity times λ is 21.4 × 10⁻¹⁶ Ω m² in the ab plane and 14.1 along c, with a harmonic mean of 18.3."]}, "run_times": {"this_property": ["r²SCAN single point with band energies, 20 runs (19 atoms, 108 k-points): from 14 s (bands at 26 k-points) to 4.2 min (bands at 1,232 k-points) on 16 vCPUs, summing to 25 min.", "BoltzTraP2, band interpolation and Boltzmann transport, 6 runs (19 atoms): from 2 s (10 bands, 26 irreducible k-points) to 54 s (10 bands, 2,891 irreducible k-points) on 4 vCPUs (AMD EPYC), summing to 75 s.", "BoltzTraP2, band interpolation and Boltzmann transport (19 atoms, 10 bands, 7,391 irreducible k-points): 3.3 min on 32 vCPUs (Intel Xeon).", "Together these used 8.5 vCPU-hours."]}}